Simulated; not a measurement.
{"material": "amorphous SiO₂/largely crystalline HfO₂ with an oxide layer of Na", "family": "dipole layers between amorphous silica and largely crystalline hafnia", "design": {"dopant": "Na", "codopant": null, "share": 50}, "added_cations_1e14_per_cm2": {"Na": 7.26}, "method": "Learned potentials made this structure. NEP89 quenched the two films, and PET-MAD relaxed them, and then, with every mass set to 25 u, melted the middle of the stack at 5000 K, held it at 3200 K for 4.5 ps, cooled it to 1400 K in 9 ps and then to 100 K, and relaxed it. r²SCAN at 500 eV (PAW, Γ point, dipole correction) then relaxed it for up to 12 steps, towards 0.12 eV/Å. Atoms tagged 0 stayed where the potentials put them, and those tagged 2 moved as one body. The undoped stacks' and crystalline oxides' values were calculated beforehand in the DFT code, with the same PAW files. A threshold shift is the vacuum step of a blank, which is the same stack with a layer of HfO₂, less this stack's.", "check_against_measurements": "This method missed its check: for six elements, differences between mean shifts were 0.32 V off, where 0.25 was allowed and predicting no change gives 0.44. That supports a large change's direction, and not its size. The other quantities are unchecked. No measured shift was compared for Na.", "limits": "There is no silicon channel, gate metal or fixed charge, and the layer was put at the interface by hand. The potentials have no explicit long-range electrostatics. PET-MAD's energies favour large dipoles more than r²SCAN's do, so it probably exaggerates differences between layers. The slab's free faces can set its gap. The melt's height is fixed by an assumed volume for each oxide, which the added thickness mostly repeats.", "note": "This is one small glass. Its step scatters from glass to glass by 0.6 to 1.2 V, depending on the layer, so only the mean of many is a prediction. A state's shares are as the DFT code divides it among the atoms, and another division would give other shares.", "zero_of_the_shifts": "The blank only adds HfO₂ to HfO₂, which should shift nothing, yet its vacuum step lies 0.26 ± 0.05 V from that of the stack with no layer, for an unknown cause. So the zero of these shifts is unsure by about that much, and those from the blank were mostly more negative than the measured ones.", "threshold_shift_of_all_cells_V": {"mean": -1.595, "standard_error": 0.097, "cells": 127, "mean_from_the_stack_with_no_layer": -1.33}, "r2SCAN": {"vacuum_step_hafnia_less_silica_eV": 0.433, "slab_gap_eV": 3.695, "highest_filled_state_shares": {"Si": 0.0, "O": 0.96, "Hf": 0.04, "Na": 0.0}, "lowest_empty_state_shares": {"Si": 0.24, "O": 0.67, "Hf": 0.02, "Na": 0.07}, "threshold_shift_V": -1.394, "largest_force_left_eV_per_angstrom": 0.115, "dopants": {"Na": {"effective_coordination_number": 3.96, "oxygen_bond_angstrom": 2.373, "share_of_its_oxygens_on_Si": 0.5, "share_of_its_oxygens_on_Hf": 0.62}}, "Si_O_Si_bridges": 44, "oxygens_on_one_Si": 8, "O_O_bonds": 0}, "structure_from_the_learned_potentials": {"cell_angstrom": [10.5, 10.5, 28.0], "elements": "Si O Si O O Si Si O Si O O O O Si O Si O O O O Si O Si O O Si Si Si O O O O Si O O Si O O O Si O O O Si O Si O O O O O O O Si Si O O O O O O O Si Si Si O Si O O Si O O Hf Hf Hf Hf Hf O O O Hf Hf O Hf Hf O O O O O O Hf O O O O O O Hf Hf O Hf O O O O O O Hf O O O Hf O Hf O Hf Hf O O O O O Hf O Hf O O O O O Hf Hf O Hf Hf O O O O O O O O Na O Na O Na O Na Na Na O Na Na", "tags": "111100101001000000000101111000010101001010100010101100110001111111110011222122222111221121121212111112121112121222121121221212121221122121112122111111111111", "positions_angstrom": [[7.459, 4.839, 9.111], [3.134, 3.921, 11.386], [9.448, 5.508, 12.213], [8.886, 1.464, 12.985], [0.617, 8.298, 5.812], [5.634, 7.336, 8.493], [3.701, 5.381, 11.683], [6.863, 6.361, 8.942], [8.192, 0.237, 12.136], [8.092, 10.269, 7.888], [0.619, 5.64, 5.948], [5.11, 8.065, 9.847], [3.835, 1.949, 5.322], [0.667, 4.243, 6.778], [4.625, 6.351, 7.667], [8.202, 0.136, 6.294], [4.425, 3.103, 7.563], [7.179, 9.641, 5.482], [0.771, 4.534, 8.376], [8.822, 2.155, 8.522], [4.677, 1.736, 8.402], [3.28, 6.349, 10.438], [8.435, 2.931, 7.156], [2.603, 8.787, 9.541], [2.864, 6.003, 12.961], [2.561, 7.602, 13.11], [2.585, 2.498, 10.761], [1.352, 7.004, 6.408], [7.817, 1.752, 6.171], [5.42, 7.312, 5.32], [9.778, 3.491, 6.456], [9.546, 9.682, 12.07], [3.579, 0.453, 5.965], [5.302, 5.449, 11.995], [2.006, 3.444, 6.345], [3.625, 7.94, 10.461], [9.753, 10.49, 5.814], [1.272, 7.04, 8.041], [3.584, 8.366, 12.044], [5.799, 8.831, 5.887], [2.365, 1.503, 11.957], [2.869, 7.014, 5.859], [9.216, 7.078, 11.797], [7.788, 0.97, 8.937], [6.238, 1.427, 8.726], [0.658, 9.84, 6.31], [8.333, 7.222, 14.562], [2.009, 0.063, 5.755], [0.108, 8.393, 10.047], [0.725, 9.852, 7.919], [6.561, 4.045, 10.193], [8.09, 0.634, 10.503], [3.978, 0.544, 7.543], [3.627, 3.347, 6.168], [10.247, 8.308, 11.619], [10.043, 5.412, 13.728], [5.976, 8.555, 7.48], [4.214, 4.76, 5.569], [7.401, 4.099, 7.679], [1.061, 8.065, 12.571], [6.906, 10.049, 12.731], [3.737, 1.949, 9.732], [8.973, 5.769, 14.953], [0.107, 4.205, 9.809], [6.462, 4.214, 11.832], [1.022, 2.843, 10.153], [1.163, 8.514, 8.837], [6.446, 2.905, 16.849], [4.566, 9.791, 5.404], [4.319, 6.324, 6.064], [7.941, 4.912, 12.18], [0.182, 4.922, 11.296], [6.789, 4.438, 21.148], [9.376, 2.685, 22.246], [4.126, 9.687, 22.239], [2.791, 1.36, 16.102], [9.378, 9.684, 22.244], [8.23, 0.938, 22.672], [5.38, 6.186, 20.663], [2.658, 6.187, 20.859], [1.542, 4.438, 21.15], [5.566, 6.316, 18.438], [6.838, 6.028, 17.018], [10.32, 2.397, 18.458], [9.376, 6.184, 22.246], [5.42, 4.441, 22.623], [9.249, 8.34, 18.283], [1.416, 4.577, 19.039], [0.17, 7.94, 22.612], [1.38, 7.85, 18.923], [7.257, 9.34, 16.7], [1.543, 7.938, 21.143], [3.819, 1.88, 17.808], [8.228, 4.438, 22.674], [1.714, 5.998, 16.926], [0.169, 4.433, 22.62], [9.369, 0.459, 18.361], [1.248, 0.924, 19.096], [2.627, 4.205, 17.312], [2.467, 7.936, 16.677], [3.169, 3.405, 15.575], [6.792, 7.933, 21.144], [1.28, 2.695, 17.206], [2.655, 2.69, 20.862], [6.558, 0.921, 19.01], [4.323, 4.58, 18.251], [9.582, 6.141, 16.454], [0.131, 2.68, 20.664], [5.443, 2.715, 18.514], [7.91, 6.184, 20.852], [6.618, 8.011, 19.092], [5.377, 2.696, 20.663], [6.793, 0.938, 21.144], [2.655, 9.688, 20.851], [0.501, 9.659, 18.4], [5.419, 0.939, 22.611], [9.554, 1.508, 14.967], [7.649, 9.726, 18.553], [8.229, 7.931, 22.672], [0.987, 1.402, 14.84], [7.905, 2.689, 20.858], [2.979, 7.941, 22.67], [0.453, 8.599, 16.454], [4.126, 2.689, 22.249], [9.161, 2.499, 16.671], [1.54, 0.937, 21.145], [4.154, 7.491, 17.584], [2.979, 0.936, 22.67], [9.441, 4.376, 18.492], [0.128, 9.689, 20.659], [5.42, 7.938, 22.615], [8.944, 8.361, 16.155], [7.846, 4.279, 17.156], [2.979, 4.441, 22.68], [4.128, 6.188, 22.248], [0.179, 6.051, 18.414], [5.378, 9.683, 20.656], [4.15, 0.793, 14.906], [9.253, 10.123, 15.157], [6.708, 4.396, 19.041], [0.135, 6.183, 20.666], [2.392, 9.945, 17.154], [0.169, 0.933, 22.618], [7.902, 9.685, 20.862], [5.42, 3.153, 14.859], [2.712, 8.062, 14.63], [4.075, 10.024, 18.796], [9.032, 4.666, 9.548], [7.0, 7.724, 12.64], [6.003, 2.973, 12.654], [0.217, 1.146, 11.489], [0.95, 9.68, 14.374], [4.679, 1.021, 12.626], [8.055, 4.476, 15.107], [2.001, 3.362, 13.638], [6.073, 10.173, 14.987]]}, "structure_after_r2SCAN": {"cell_angstrom": [10.5, 10.5, 28.0], "elements": "Si O Si O O Si Si O Si O O O O Si O Si O O O O Si O Si O O Si Si Si O O O O Si O O Si O O O Si O O O Si O Si O O O O O O O Si Si O O O O O O O Si Si Si O Si O O Si O O Hf Hf Hf Hf Hf O O O Hf Hf O Hf Hf O O O O O O Hf O O O O O O Hf Hf O Hf O O O O O O Hf O O O Hf O Hf O Hf Hf O O O O O Hf O Hf O O O O O Hf Hf O Hf Hf O O O O O O O O Na O Na O Na O Na Na Na O Na Na", "tags": "111100101001000000000101111000010101001010100010101100110001111111110011222122222111221121121212111112121112121222121121221212121221122121112122111111111111", "positions_angstrom": [[7.43, 4.83, 9.109], [3.005, 3.891, 11.264], [9.328, 5.418, 12.14], [8.68, 1.409, 12.866], [0.617, 8.298, 5.812], [5.634, 7.336, 8.493], [3.599, 5.328, 11.604], [6.863, 6.361, 8.942], [8.05, 0.134, 12.07], [8.092, 10.269, 7.888], [0.619, 5.64, 5.948], [5.067, 8.049, 9.839], [3.835, 1.949, 5.322], [0.667, 4.243, 6.778], [4.625, 6.351, 7.667], [8.202, 0.136, 6.294], [4.425, 3.103, 7.563], [7.179, 9.641, 5.482], [0.771, 4.534, 8.376], [8.822, 2.155, 8.522], [4.677, 1.736, 8.402], [3.219, 6.325, 10.363], [8.435, 2.931, 7.156], [2.559, 8.786, 9.544], [2.761, 5.945, 12.872], [2.423, 7.536, 13.042], [2.505, 2.439, 10.686], [1.352, 7.004, 6.408], [7.817, 1.752, 6.171], [5.42, 7.312, 5.32], [9.778, 3.491, 6.456], [9.399, 9.565, 12.052], [3.579, 0.453, 5.965], [5.2, 5.37, 11.914], [2.006, 3.444, 6.345], [3.572, 7.908, 10.442], [9.753, 10.49, 5.814], [1.272, 7.04, 8.041], [3.495, 8.312, 12.024], [5.799, 8.831, 5.887], [2.27, 1.448, 11.876], [2.869, 7.014, 5.859], [9.112, 6.961, 11.631], [7.788, 0.97, 8.937], [6.238, 1.427, 8.726], [0.658, 9.84, 6.31], [8.05, 7.114, 14.347], [2.009, 0.063, 5.755], [0.006, 8.393, 9.972], [0.725, 9.852, 7.919], [6.485, 4.004, 10.112], [8.079, 0.563, 10.455], [3.978, 0.544, 7.543], [3.627, 3.347, 6.168], [10.114, 8.222, 11.529], [9.862, 5.352, 13.672], [5.976, 8.555, 7.48], [4.214, 4.76, 5.569], [7.401, 4.099, 7.679], [0.94, 7.956, 12.438], [6.716, 9.954, 12.557], [3.713, 1.908, 9.709], [8.677, 5.676, 14.803], [0.063, 4.141, 9.781], [6.344, 4.127, 11.756], [0.94, 2.748, 10.058], [1.128, 8.51, 8.834], [6.07, 2.803, 16.631], [4.566, 9.791, 5.404], [4.319, 6.324, 6.064], [7.83, 4.81, 12.083], [0.103, 4.781, 11.302], [6.389, 4.34, 20.929], [8.976, 2.586, 22.028], [3.726, 9.589, 22.021], [2.456, 1.248, 15.896], [8.979, 9.586, 22.025], [7.83, 0.84, 22.453], [4.98, 6.087, 20.445], [2.258, 6.089, 20.64], [1.142, 4.34, 20.932], [5.205, 6.211, 18.224], [6.423, 5.904, 16.753], [9.97, 2.323, 18.266], [8.976, 6.085, 22.027], [5.02, 4.342, 22.404], [8.868, 8.27, 18.086], [1.022, 4.437, 18.821], [-0.23, 7.842, 22.394], [1.009, 7.755, 18.685], [6.888, 9.232, 16.497], [1.143, 7.84, 20.924], [3.43, 1.8, 17.613], [7.828, 4.34, 22.456], [1.33, 5.884, 16.726], [-0.231, 4.335, 22.402], [8.989, 0.383, 18.157], [0.875, 0.84, 18.879], [2.253, 4.096, 17.105], [2.084, 7.821, 16.589], [2.811, 3.32, 15.368], [6.392, 7.834, 20.926], [0.897, 2.589, 16.962], [2.256, 2.592, 20.644], [6.161, 0.826, 18.788], [3.947, 4.479, 18.038], [9.191, 6.072, 16.319], [-0.269, 2.582, 20.446], [5.066, 2.619, 18.301], [7.51, 6.085, 20.634], [6.253, 7.898, 18.867], [4.977, 2.598, 20.444], [6.393, 0.839, 20.926], [2.255, 9.59, 20.632], [0.11, 9.588, 18.204], [5.019, 0.841, 22.393], [9.261, 1.431, 14.845], [7.259, 9.636, 18.349], [7.83, 7.832, 22.453], [0.681, 1.27, 14.619], [7.505, 2.591, 20.639], [2.579, 7.843, 22.451], [0.071, 8.494, 16.248], [3.726, 2.591, 22.03], [8.788, 2.419, 16.508], [1.14, 0.839, 20.926], [3.785, 7.393, 17.428], [2.579, 0.838, 22.452], [9.052, 4.29, 18.301], [-0.272, 9.59, 20.44], [5.02, 7.84, 22.397], [8.578, 8.268, 15.979], [7.464, 4.174, 16.957], [2.579, 4.343, 22.461], [3.728, 6.09, 22.03], [-0.204, 5.934, 18.226], [4.978, 9.585, 20.437], [3.876, 0.726, 14.749], [8.89, 10.064, 14.998], [6.34, 4.298, 18.815], [-0.265, 6.085, 20.447], [2.006, 9.862, 16.943], [-0.23, 0.834, 22.4], [7.502, 9.587, 20.644], [5.031, 3.046, 14.672], [2.469, 7.983, 14.556], [3.69, 9.969, 18.593], [9.007, 4.657, 9.515], [6.792, 7.635, 12.511], [5.845, 2.862, 12.512], [0.119, 1.083, 11.529], [0.607, 9.528, 14.284], [4.496, 0.899, 12.496], [7.78, 4.368, 14.897], [1.672, 3.294, 13.482], [5.814, 10.148, 14.814]]}, "run_times": ["melt and quench of 2 cells with the learned potential PET-MAD, 64 runs (156 atoms): 2,113 to 5,849 s each on 4 vCPUs (AMD EPYC, Intel Xeon).", "r²SCAN relaxation, 127 runs (156 atoms): 108 to 734 s each on 16 vCPUs (AMD EPYC, Intel Xeon).", "HSE06 single point, 4 runs (156 atoms): 373 to 751 s each on 16 vCPUs (AMD EPYC, Intel Xeon)."]}